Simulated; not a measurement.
{"formula": "Nb3Sb2Te5", "space_group": "I-43m", "property": "lattice thermal conductivity", "of": {"temperature_K": 300}, "method": {"name": "the phonons' Boltzmann equation with three-phonon, four-phonon and isotope scattering, and wave-like tunnelling between branches, on forces from r²SCAN", "program": "The DFT code, phono3py 4.13 and FourPhonon 1.3, with our own scripts for the force constants", "known_error": "In our test of r²SCAN near 300 K on 44 crystals that are bonded in three dimensions, it lay typically 13% above single crystals' measured values and 50% above polycrystals', and one in ten was off by a factor of 2."}, "notes": ["The crystal is taken as perfectly ordered, and any mixing of its elements on one kind of site, as in a solid solution, would usually lower the conductivity, and greatly if their masses differ widely.", "The conductivity is a mean over directions, for the perfect lattice as it is at 0 K, whether or not that survives to this temperature.", "The force constants were fitted to the forces in 50 randomly displaced supercells, with Born charges found by perturbation theory with r²SCAN.", "The strongest bonds set the cubic forces' share, which says little of a loosely held atom.", "The carriers' medians are weighted by the heat that each mode carries, and that of the free path needn't be the product of the other two. These medians follow whichever modes still carry the heat, so more scattering can raise them.", "Branches are counted from the lowest at each wavevector.", "The phonons' mesh has 343 wavevectors, and a listed mode's share of the heat is that of all its equivalent wavevectors together. The modes nearest Γ also stand for the longer waves that the mesh misses, so their shares, and those of the lowest frequencies, depend on the mesh.", "Tunnelling between branches is in the conductivity, and is left out of the shares of the heat and of the medians.", "The grains' walls are taken to scatter every phonon.", "An element's sites are numbered in the order in which the structure lists them.", "Wavevectors q are in the reciprocal axes of the conventional cell.", "The values leave out spin–orbit coupling."], "caution": "The crystal's structure or ground state is in some doubt; see the notes after the results.", "structure": {"cell": {"a": 9.892}, "sites": [["Nb", "12e", 0.3429, 0, 0], ["Sb", "8c", 0.1659, 0.1659, 0.1659], ["Te", "8c", 0.3368, 0.3368, 0.3368], ["Te", "12d", 0.25, 0.5, 0]], "relaxed_in": "r²SCAN", "starting_structure": "a calculated one from the Materials Project"}, "values": {"conductivity_W_per_m_K": 10, "isotopically_pure_conductivity_W_per_m_K": 10, "conductivity_in_100_nm_grains_W_per_m_K": 4.7, "frequency_below_which_heat_is_carried_in_100_nm_grains_cm-1": {"50%": 65, "90%": 120}, "percent_of_heat_by_the_lowest_three_branches_in_100_nm_grains": 60, "lattice_thermal_diffusivity_mm2_per_s": 6.1, "isochoric_heat_capacity_MJ_per_m3_K": 1.63, "heat_carriers": {"median_free_path_nm": 120, "median_speed_km_per_s": 2.7, "median_lifetime_ps": 34, "percent_of_heat_capacity_that_carries_half_the_heat": 0.99}, "frequency_below_which_heat_is_carried_cm-1": {"50%": 49, "90%": 97}, "percent_of_heat_by_frequency_cm-1": {"0 to 20": 8, "20 to 40": 26, "40 to 60": 31, "60 to 80": 14, "80 to 100": 11, "100 to 120": 5, "over 120": 5}, "percent_of_heat_by_branch": {"1": 29, "2": 21, "3": 27, "4": 3, "5": 5, "6": 1, "7 to 60": 13}, "modes_that_carry_the_most_heat": [{"branch": 3, "at": "q = (1/7, 1/7, 0)", "equivalent_wavevectors": 12, "frequency_cm-1": 33, "speed_km_per_s": 4.8, "lifetime_ps": 91, "percent_of_heat": 11.6}, {"branch": 1, "at": "q = (1/7, 1/7, 0)", "equivalent_wavevectors": 12, "frequency_cm-1": 18, "speed_km_per_s": 2.6, "lifetime_ps": 210, "percent_of_heat": 8.2}, {"branch": 3, "at": "q = (2/7, 1/7, 1/7)", "equivalent_wavevectors": 24, "frequency_cm-1": 57, "speed_km_per_s": 4.6, "lifetime_ps": 34, "percent_of_heat": 5.7}, {"branch": 1, "at": "q = (2/7, 1/7, 1/7)", "equivalent_wavevectors": 24, "frequency_cm-1": 33, "speed_km_per_s": 2.7, "lifetime_ps": 69, "percent_of_heat": 4.2}, {"branch": 1, "at": "q = (3/7, 2/7, 1/7)", "equivalent_wavevectors": 48, "frequency_cm-1": 48, "speed_km_per_s": 2.5, "lifetime_ps": 43, "percent_of_heat": 3.9}, {"branch": 2, "at": "q = (2/7, 1/7, 1/7)", "equivalent_wavevectors": 24, "frequency_cm-1": 35, "speed_km_per_s": 2.8, "lifetime_ps": 57, "percent_of_heat": 3.8}, {"branch": 3, "at": "q = (2/7, 0, 0)", "equivalent_wavevectors": 6, "frequency_cm-1": 45, "speed_km_per_s": 4.5, "lifetime_ps": 77, "percent_of_heat": 3.5}, {"branch": 2, "at": "q = (3/7, 2/7, 1/7)", "equivalent_wavevectors": 48, "frequency_cm-1": 52, "speed_km_per_s": 2.6, "lifetime_ps": 34, "percent_of_heat": 3.3}], "heat_capacity_weighted_anharmonic_linewidth_percent_of_frequency": 0.46, "cubic_forces_at_classical_thermal_displacements_percent_of_harmonic": 12, "four_phonon_percent_of_heat_carrying_phonons_scattering": 2, "tunnelling_percent_of_conductivity": 2}, "ground_state": {"method": "r²SCAN", "program": "dft", "energy_above_hull_meV_per_atom": 6, "magnetic_order": "none"}, "notes_on_the_results": {"notes": ["The conductivity would be 2% higher without four-phonon scattering, and unchanged in the relaxation-time approximation.", "Our own correction for the longest sound waves, which phono3py's mesh samples poorly, gives 13% of the conductivity.", "Tunnelling isn't calculated again for the mean values without four-phonon scattering, with one isotope of each element and in grains, but is held at 0.24 W/(m K).", "By the fitted force constants, the lowest optical mode at Γ is 73 cm⁻¹, with 50% of its kinetic energy on Sb and 50% on Te (50% on Te1); and the lowest mode of the waves that double the cell, at N, is 60 cm⁻¹, moving the atoms mostly across the wavevector, with 64% of its kinetic energy on Te (48% on Te2 and 16% on Te1), 22% on Nb and 14% on Sb.", "A separate calculation of its harmonic spectrum, by frozen waves, found no imaginary mode at its own wavevectors.", "The remaining notes are on the crystal's structure and ground state.", "Without spin–orbit coupling, a narrow gap in r²SCAN of a compound of Sb, Te, Hg or Tl can be too wide as well as too narrow."]}, "run_times": {"this_property": ["Drawing of randomly displaced supercells: 2 s on 4 vCPUs (Intel Xeon).", "r²SCAN single point, 54 runs: from 13 s (60 atoms, 4 k-points) to 95 s (100 atoms, 9 k-points) on 16 vCPUs (AMD EPYC), summing to 31 min.", "r²SCAN DFPT permittivity and Born charges with their ground state (20 atoms, 4×4×4 k-mesh, further k-points of its own for the field's response): 1.7 min on 16 vCPUs (AMD EPYC).", "phono3py and FourPhonon, phonon Boltzmann transport with three-phonon scattering and randomly sampled four-phonon processes, after a fit of force constants to given forces (20 atoms, 343 three-phonon q-points): 1.7 min on 16 vCPUs (AMD EPYC).", "Together these used 9.1 vCPU-hours."]}}